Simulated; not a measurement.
{"formula": "Rh3Bi2S2", "space_group": "C2/m", "property": "vacancy", "of": {"defect": "Bi vacancy", "site": ["Bi", "4i", 0.4874, 0, 0.2237], "charge": 0}, "method": {"name": "r²SCAN supercell, relaxed in a fixed cell", "program": "dft", "known_error": "In 25 pure metals the vacancy's energy was 0.3 eV from the measured one on average and up to 1.1 eV off; no alloy or metallic compound was checked, and of magnetic compounds only two oxides, whose O vacancies were 0.3 and 0.9 eV too high."}, "notes": ["It is in a supercell of 56 atoms that repeats every 11.4 Å.", "In the compound the chemical potential of Bi is at most its element's, and wherever it is lower, the vacancy costs less by as much.", "An element's sites are numbered in the order in which the structure lists them.", "The values leave out spin–orbit coupling."], "structure": {"cell": {"a": 11.357, "b": 8.442, "c": 7.993, "beta": 132.8}, "sites": [["Rh", "4e", 0.25, 0.25, 0], ["Rh", "4g", 0, 0.2275, 0], ["Rh", "4i", 0.2336, 0, 0.7469], ["Bi", "4i", 0.0037, 0, 0.2514], ["Bi", "4i", 0.4874, 0, 0.2237], ["S", "8j", 0.2259, 0.2689, 0.6918]], "relaxed_in": "r²SCAN", "starting_structure": "a calculated one from the Materials Project"}, "values": {"formation_energy_with_its_atom_put_in_its_element_eV": 1.37, "the_same_with_no_atom_moved_eV": 1.87, "element_as": "rhombohedral Bi (space group R-3m)", "change_of_net_moment_muB": 0.0}, "ground_state": {"method": "r²SCAN", "program": "dft", "energy_above_hull_meV_per_atom": 11, "magnetic_order": "none"}, "notes_on_the_results": {"notes": ["Of the sites that DFT relaxed, the cheapest is Bi2.", "Relaxing moves the nearest atoms: 6 Rh by 0.11 Å outwards on average; 2 S by 0.01 Å outwards.", "The vacancy is set against the supercell relaxed without it, which lies 0.03 eV under the undistorted crystal. A learned potential (PET-OMat) gave DFT its first guesses, and found no other low minimum by pushing the atoms around this vacancy. Also relaxed: Bi1 from the undistorted crystal, 0.10 eV higher (its largest move is Rh's 0.47 Å and its shortest new contact is Rh–Rh at 2.79 Å); Bi1 from its first guess, 0.21 eV higher (its largest move is Rh's 0.40 Å and its shortest new contact is Rh–Rh at 2.80 Å). Part of that comparison is only on the relaxation's coarser k-points.", "The remaining notes are on the crystal's structure and ground state.", "Spin–orbit coupling takes the ground state's density of states at the Fermi level from 0.30 to 0.38 per eV per atom."]}, "run_times": {"this_property": ["The learned potential PET-OMat, relaxations of a supercell with a vacancy (55 atoms, 2 defect positions): 44 s on 16 vCPUs (AMD EPYC).", "r²SCAN relaxation in a fixed cell, 4 runs (16 k-points): from 34 s (56 atoms, 5 steps) to 76 s (55 atoms, 11 steps) on 16 vCPUs (Intel Xeon), summing to 4.0 min.", "r²SCAN single point, 12 runs: from 22 s (14 atoms, 500 k-points) to 3.3 min (55 atoms, 5×5×5 k-mesh) on 16 vCPUs (Intel Xeon), summing to 18 min.", "r²SCAN single point (14 atoms, 4×4×4 k-mesh): 16 s on 4 vCPUs (Intel Xeon).", "Together these used 6.0 vCPU-hours.", "Its runs, timed or not, include those on the perfect crystal, but not any shared ones behind its element's energy."]}}